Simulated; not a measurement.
{"formula": "BAs", "space_group": "F-43m", "property": "the optical frequencies, with the atoms that move in each", "method": {"name": "lattice dynamics at Γ, starting from the crystal as relaxed in r²SCAN+D3", "program": "our DFT code", "run_in": "r²SCAN+D3", "as_run": ["Our DFT code calculated the vibrations at Γ by perturbation theory in r²SCAN+D3, for the relaxed crystal."], "in_general": "The harmonic frequencies at the zone centre of the primitive cell are calculated in the ground state's own method and magnetic order, for a metal or an insulator. They leave out the longitudinal shift, anharmonicity and the rest of the zone, so they can't show that a crystal is stable. Against 15 or more crystals' measurements, r²SCAN's and HSE06's highest frequency was typically 2 or 3% off, more if soft. Our DFT code gives the force constants, or VASP the forces on displaced atoms, from which our own scripts take them. The scripts impose the crystal's symmetry and the acoustic sum rule, and find the modes."}, "notes": ["Our DFT code calculated the vibrations at Γ by perturbation theory in r²SCAN+D3, for the relaxed crystal."], "structure": {"cell": {"a": 4.764}, "sites": [["B", "4a", 0, 0, 0], ["As", "4c", 0.25, 0.25, 0.25]], "relaxed_in": "r²SCAN+D3", "starting_structure": "a measured one from the Crystallography Open Database"}, "values": {"lowest_optical_vibration_at_Γ_in_cm⁻¹": 707, "highest_vibration_at_Γ_without_the_longitudinal_shift_in_cm⁻¹": 707}, "notes_on_the_results": {"notes": ["Optical vibrations at Γ in cm⁻¹: 707 (×3). Its kinetic energy is 87% B and 13% As. In a polar crystal these are the transverse frequencies.", "Each element's frequency in cm⁻¹, if one of its atoms moved in every primitive cell, all in step, with the other atoms held, as a root mean square over sites and directions: B 661 and As 251. That leaves out the forces between an atom and its own copies, the nearest 3.4 Å away, so an atom that moved alone could be far faster. The root mean square of all the frequencies at Γ, with the three acoustic ones as zero, is 500 cm⁻¹."]}, "run_times": {"this_calculation": ["Our DFT code, r²SCAN+D3 DFPT Γ-point phonons with their ground state (2 atoms, 7×7×7 k-mesh): 6 s on 4 vCPUs (Intel Xeon)."]}}